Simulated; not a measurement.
{"material": "amorphous SiO₂/largely crystalline HfO₂ with an oxide layer of 75% Ti and 25% Te", "family": "dipole layers between amorphous silica and largely crystalline hafnia", "design": {"dopant": "Ti", "codopant": "Te", "share": 25}, "added_cations_1e14_per_cm2": {"Te": 1.81, "Ti": 5.44}, "method": "Learned potentials made this structure. NEP89 quenched the two films, and PET-MAD relaxed them, and then, with every mass set to 25 u, melted the middle of the stack at 5000 K, held it at 3200 K for 4.5 ps, cooled it to 1400 K in 9 ps and then to 100 K, and relaxed it. r²SCAN at 500 eV (PAW, Γ point, dipole correction) then relaxed it for up to 12 steps, towards 0.12 eV/Å. Atoms tagged 0 stayed where the potentials put them, and those tagged 2 moved as one body. The undoped stacks' and crystalline oxides' values were calculated beforehand in the DFT code, with the same PAW files. A threshold shift is the vacuum step of a blank, which is the same stack with a layer of HfO₂, less this stack's.", "check_against_measurements": "This method missed its check: for six elements, differences between mean shifts were 0.32 V off, where 0.25 was allowed and predicting no change gives 0.44. That supports a large change's direction, and not its size. The other quantities are unchecked. No measured shift was compared for Te. Measured with Ti alone, in other stacks: about +0.25 V for 1 nm of its oxide (Maeng et al., Applied Physics Letters 96, 082905, 2010).", "limits": "There is no silicon channel, gate metal or fixed charge, and the layer was put at the interface by hand. The potentials have no explicit long-range electrostatics. PET-MAD's energies favour large dipoles more than r²SCAN's do, so it probably exaggerates differences between layers. The slab's free faces can set its gap. The melt's height is fixed by an assumed volume for each oxide, which the added thickness mostly repeats.", "note": "This is one small glass. Its step scatters from glass to glass by 0.6 to 1.2 V, depending on the layer, so only the mean of many is a prediction. A state's shares are as the DFT code divides it among the atoms, and another division would give other shares.", "zero_of_the_shifts": "The blank only adds HfO₂ to HfO₂, which should shift nothing, yet its vacuum step lies 0.26 ± 0.05 V from that of the stack with no layer, for an unknown cause. So the zero of these shifts is unsure by about that much, and those from the blank were mostly more negative than the measured ones.", "threshold_shift_of_all_cells_V": {"mean": -0.373, "standard_error": 0.063, "cells": 126, "mean_from_the_stack_with_no_layer": -0.104}, "r2SCAN": {"vacuum_step_hafnia_less_silica_eV": -1.583, "slab_gap_eV": 3.235, "highest_filled_state_shares": {"Si": 0.0, "O": 0.92, "Hf": 0.02, "Ti": 0.06, "Te": 0.0}, "lowest_empty_state_shares": {"Si": 0.0, "O": 0.22, "Hf": 0.04, "Ti": 0.74, "Te": 0.0}, "threshold_shift_V": 0.21, "largest_force_left_eV_per_angstrom": 0.085, "dopants": {"Te": {"effective_coordination_number": 3.22, "oxygen_bond_angstrom": 1.904, "share_of_its_oxygens_on_Si": 0.14, "share_of_its_oxygens_on_Hf": 0.57}, "Ti": {"effective_coordination_number": 4.23, "oxygen_bond_angstrom": 1.865, "share_of_its_oxygens_on_Si": 0.25, "share_of_its_oxygens_on_Hf": 0.67}}, "Si_O_Si_bridges": 43, "oxygens_on_one_Si": 10, "O_O_bonds": 0}, "structure_from_the_learned_potentials": {"cell_angstrom": [10.5, 10.5, 29.0], "elements": "Si Si Si O Si O Si O O O O Si Si Si Si O O Si O Si Si O O Si O Si O O Si O O Si O Si O Si Si O Si Si Si O O O O O O O O Si O O O O Si O O O O O O O O O O O O O O O O O O Hf Hf O O O O O O O O O Hf O O O O O O O O Hf O O O Hf O Hf O O Hf O Hf Hf Hf O O O Hf O O Hf Hf O O Hf O O Hf Hf O O O Hf Hf O O Hf Hf O Hf O O O O Hf Hf O O Hf O O Ti Ti O O O O O Ti O O Ti O O O O O Te Ti O Ti O Te O O", "tags": "101111000111011101011101101001101000010001110000010101001001000001010111211112112111222122212111221211221122222222112222112121111211212112121221111111111111111111111111", "positions_angstrom": [[3.124, 6.862, 11.107], [4.583, 10.281, 6.064], [5.905, 6.061, 10.976], [1.21, 0.152, 11.464], [4.239, 0.98, 16.446], [8.365, 3.788, 10.009], [7.96, 3.932, 8.45], [3.571, 0.845, 5.306], [2.392, 4.998, 7.568], [1.41, 9.768, 14.266], [6.009, 6.9, 9.606], [8.424, 7.493, 11.988], [2.43, 1.911, 5.823], [3.939, 2.579, 13.072], [5.311, 2.935, 10.373], [2.924, 0.366, 9.619], [4.439, 0.126, 7.667], [1.699, 4.351, 12.502], [9.932, 1.533, 7.322], [8.211, 2.312, 10.744], [1.477, 1.415, 12.408], [4.616, 6.681, 11.769], [4.771, 2.489, 8.844], [1.93, 9.755, 10.329], [6.598, 2.04, 10.744], [3.667, 1.329, 8.468], [3.245, 6.421, 9.559], [2.744, 3.464, 5.395], [8.448, 7.494, 6.621], [9.303, 7.244, 13.324], [2.957, 3.855, 13.498], [3.612, 7.319, 6.351], [2.17, 5.73, 11.783], [7.721, 10.218, 5.882], [0.664, 5.128, 5.702], [2.115, 6.365, 8.399], [6.062, 6.389, 8.089], [1.461, 2.897, 11.689], [2.249, 4.91, 5.943], [8.604, 1.15, 8.176], [9.87, 1.815, 5.718], [4.17, 2.649, 11.463], [0.73, 9.114, 9.414], [7.504, 8.88, 12.171], [9.361, 3.34, 5.381], [0.924, 1.578, 5.254], [7.606, 2.42, 7.991], [9.434, 7.773, 7.898], [8.337, 8.736, 5.58], [10.244, 7.801, 9.295], [4.711, 6.505, 7.229], [5.294, 2.575, 13.905], [7.852, 10.403, 7.495], [8.83, 2.393, 12.187], [9.651, 4.77, 6.124], [9.295, 4.494, 7.697], [0.704, 6.491, 9.169], [6.132, 10.405, 5.537], [3.072, 6.178, 5.295], [5.652, 4.512, 10.587], [4.128, 8.732, 5.765], [7.008, 7.414, 7.314], [8.808, 6.131, 5.79], [6.715, 4.896, 8.079], [2.352, 7.602, 7.36], [0.348, 1.404, 13.563], [8.712, 0.802, 5.139], [2.62, 8.44, 11.11], [2.51, 1.845, 7.45], [8.871, 1.126, 9.781], [7.273, 6.304, 11.831], [0.272, 4.634, 13.15], [8.472, 1.74, 23.788], [2.914, 6.857, 19.759], [8.362, 10.336, 19.748], [3.809, 8.708, 20.136], [4.181, 10.195, 15.488], [8.442, 3.491, 21.833], [7.768, 6.54, 15.489], [0.583, 3.313, 15.373], [0.788, 8.726, 23.861], [1.405, 10.063, 18.854], [9.326, 7.191, 18.103], [4.244, 5.225, 20.145], [4.597, 5.228, 22.318], [8.476, 8.733, 23.797], [8.44, 10.48, 21.841], [2.597, 5.351, 15.924], [5.717, 3.482, 22.021], [3.227, 1.733, 23.8], [8.445, 6.991, 21.832], [4.447, 1.782, 20.194], [0.472, 6.985, 22.032], [2.885, 3.554, 19.669], [5.821, 1.514, 16.692], [9.306, 5.237, 20.014], [3.228, 8.724, 23.788], [7.186, 6.982, 23.414], [1.843, 1.81, 19.808], [9.852, 5.237, 22.319], [9.592, 3.379, 18.191], [0.799, 0.762, 16.532], [7.181, 3.486, 23.414], [3.193, 6.962, 21.84], [8.14, 7.24, 19.71], [3.081, 0.052, 19.715], [9.852, 8.732, 22.331], [3.187, 10.485, 21.843], [3.188, 3.473, 21.834], [3.226, 5.22, 23.794], [9.853, 1.734, 22.326], [0.786, 1.735, 23.856], [0.783, 5.234, 23.852], [7.184, 10.484, 23.422], [9.664, 3.12, 13.883], [5.217, 6.404, 16.115], [0.465, 3.484, 22.035], [1.937, 10.48, 23.431], [6.037, 8.73, 23.845], [0.466, 10.482, 22.048], [8.328, 3.322, 19.7], [5.346, 5.265, 17.967], [6.032, 5.233, 23.843], [7.108, 1.457, 19.458], [8.473, 5.241, 23.784], [0.097, 5.435, 18.338], [6.921, 2.116, 15.048], [6.855, 0.322, 14.095], [6.537, 3.695, 18.881], [1.936, 6.976, 23.424], [0.303, 8.738, 17.777], [1.62, 5.081, 19.799], [4.596, 1.734, 22.323], [1.932, 8.191, 16.65], [6.034, 1.739, 23.847], [9.614, 1.709, 20.183], [7.074, 8.904, 19.568], [4.604, 8.728, 22.321], [0.356, 1.616, 18.401], [5.712, 10.483, 22.037], [4.051, 0.609, 18.022], [1.936, 3.48, 23.422], [5.718, 6.978, 22.023], [6.702, 6.23, 18.904], [5.55, 2.098, 18.682], [9.493, 7.095, 15.222], [9.479, 0.003, 18.12], [4.22, 3.466, 18.152], [2.956, 1.239, 13.154], [7.846, 3.851, 14.378], [10.422, 5.967, 16.237], [2.123, 3.582, 16.071], [1.146, 7.206, 18.865], [3.435, 7.785, 14.422], [10.468, 0.189, 15.118], [9.83, 8.89, 15.786], [1.56, 3.461, 17.859], [3.293, 2.141, 15.887], [6.263, 4.124, 16.274], [4.687, 9.632, 12.775], [6.263, 9.137, 13.641], [3.17, 9.512, 14.09], [3.796, 6.654, 18.01], [3.202, 7.024, 16.139], [9.636, 8.764, 20.252], [6.37, 5.401, 14.879], [9.295, 7.664, 10.617], [8.904, 1.514, 15.164]]}, "structure_after_r2SCAN": {"cell_angstrom": [10.5, 10.5, 29.0], "elements": "Si Si Si O Si O Si O O O O Si Si Si Si O O Si O Si Si O O Si O Si O O Si O O Si O Si O Si Si O Si Si Si O O O O O O O O Si O O O O Si O O O O O O O O O O O O O O O O O O Hf Hf O O O O O O O O O Hf O O O O O O O O Hf O O O Hf O Hf O O Hf O Hf Hf Hf O O O Hf O O Hf Hf O O Hf O O Hf Hf O O O Hf Hf O O Hf Hf O Hf O O O O Hf Hf O O Hf O O Ti Ti O O O O O Ti O O Ti O O O O O Te Ti O Ti O Te O O", "tags": "101111000111011101011101101001101000010001110000010101001001000001010111211112112111222122212111221211221122222222112222112121111211212112121221111111111111111111111111", "positions_angstrom": [[3.069, 6.902, 11.106], [4.583, 10.281, 6.064], [5.844, 6.084, 10.964], [1.122, 0.201, 11.416], [3.952, 1.048, 16.357], [8.346, 3.787, 10.009], [7.96, 3.932, 8.45], [3.571, 0.845, 5.306], [2.392, 4.998, 7.568], [1.222, 9.862, 14.188], [5.973, 6.92, 9.597], [8.33, 7.556, 11.942], [2.43, 1.911, 5.823], [3.801, 2.62, 13.024], [5.27, 2.952, 10.371], [2.903, 0.38, 9.615], [4.439, 0.126, 7.667], [1.587, 4.396, 12.427], [9.932, 1.533, 7.322], [8.156, 2.311, 10.725], [1.345, 1.49, 12.342], [4.563, 6.712, 11.767], [4.771, 2.489, 8.844], [1.883, 9.793, 10.311], [6.546, 2.047, 10.733], [3.667, 1.329, 8.468], [3.23, 6.435, 9.568], [2.744, 3.464, 5.395], [8.448, 7.494, 6.621], [9.202, 7.314, 13.286], [2.834, 3.904, 13.425], [3.612, 7.319, 6.351], [2.082, 5.797, 11.767], [7.721, 10.218, 5.882], [0.664, 5.128, 5.702], [2.115, 6.365, 8.399], [6.062, 6.389, 8.089], [1.384, 2.951, 11.586], [2.249, 4.91, 5.943], [8.604, 1.15, 8.176], [9.87, 1.815, 5.718], [4.107, 2.673, 11.433], [0.696, 9.133, 9.397], [7.397, 8.935, 12.129], [9.361, 3.34, 5.381], [0.924, 1.578, 5.254], [7.606, 2.42, 7.991], [9.434, 7.773, 7.898], [8.337, 8.736, 5.58], [10.23, 7.809, 9.295], [4.711, 6.505, 7.229], [5.128, 2.606, 13.901], [7.852, 10.403, 7.495], [8.725, 2.393, 12.184], [9.651, 4.77, 6.124], [9.295, 4.494, 7.697], [0.701, 6.504, 9.172], [6.132, 10.405, 5.537], [3.072, 6.178, 5.295], [5.611, 4.53, 10.59], [4.128, 8.732, 5.765], [7.008, 7.414, 7.314], [8.808, 6.131, 5.79], [6.715, 4.896, 8.079], [2.352, 7.602, 7.36], [0.234, 1.54, 13.511], [8.712, 0.802, 5.139], [2.566, 8.48, 11.102], [2.51, 1.845, 7.45], [8.846, 1.129, 9.783], [7.21, 6.342, 11.819], [0.147, 4.656, 13.051], [7.949, 1.916, 23.688], [2.536, 7.021, 19.636], [7.927, 10.501, 19.628], [3.404, 8.876, 20.06], [3.943, 10.24, 15.432], [7.918, 3.667, 21.734], [7.484, 6.643, 15.349], [0.356, 3.412, 15.353], [0.264, 8.902, 23.762], [1.006, 10.195, 18.8], [8.956, 7.355, 17.98], [3.805, 5.374, 20.052], [4.073, 5.404, 22.218], [7.952, 8.908, 23.698], [7.916, 10.656, 21.742], [2.319, 5.448, 15.857], [5.193, 3.658, 21.922], [2.703, 1.909, 23.7], [7.922, 7.166, 21.733], [3.991, 1.973, 20.088], [-0.052, 7.161, 21.933], [2.473, 3.702, 19.558], [5.513, 1.616, 16.638], [8.889, 5.404, 19.924], [2.704, 8.9, 23.688], [6.662, 7.158, 23.315], [1.415, 1.954, 19.726], [9.329, 5.412, 22.22], [9.186, 3.536, 18.086], [0.527, 0.802, 16.498], [6.657, 3.662, 23.314], [2.67, 7.138, 21.74], [7.734, 7.412, 19.575], [2.672, 0.214, 19.62], [9.329, 8.907, 22.231], [2.663, 10.661, 21.744], [2.664, 3.649, 21.735], [2.702, 5.395, 23.694], [9.329, 1.91, 22.227], [0.262, 1.91, 23.757], [0.259, 5.41, 23.752], [6.66, 10.66, 23.322], [9.481, 3.224, 13.846], [4.931, 6.463, 15.986], [-0.059, 3.66, 21.936], [1.414, 10.656, 23.332], [5.513, 8.905, 23.746], [-0.058, 10.657, 21.948], [7.915, 3.506, 19.594], [4.989, 5.395, 17.833], [5.508, 5.409, 23.744], [6.683, 1.624, 19.368], [7.949, 5.416, 23.685], [-0.28, 5.598, 18.261], [6.734, 2.177, 15.034], [6.706, 0.352, 14.101], [6.11, 3.843, 18.814], [1.412, 7.152, 23.325], [-0.052, 8.903, 17.666], [1.219, 5.249, 19.69], [4.072, 1.909, 22.224], [1.587, 8.282, 16.541], [5.51, 1.915, 23.747], [9.174, 1.884, 20.079], [6.67, 9.065, 19.351], [4.08, 8.904, 22.222], [-0.049, 1.766, 18.311], [5.188, 10.659, 21.938], [3.69, 0.729, 17.936], [1.413, 3.656, 23.323], [5.194, 7.154, 21.924], [6.33, 6.35, 18.796], [5.138, 2.247, 18.585], [9.223, 7.208, 15.169], [9.086, 0.165, 18.021], [3.811, 3.625, 18.01], [2.819, 1.285, 13.093], [7.629, 3.911, 14.336], [10.129, 6.062, 16.169], [1.886, 3.67, 16.076], [0.767, 7.376, 18.771], [3.194, 7.879, 14.316], [10.279, 0.284, 15.012], [9.539, 9.016, 15.686], [1.184, 3.58, 17.811], [3.005, 2.197, 15.78], [6.033, 4.225, 16.22], [4.575, 9.723, 12.717], [6.125, 9.189, 13.578], [2.985, 9.607, 13.97], [3.478, 6.834, 17.903], [2.88, 7.145, 16.04], [9.18, 8.94, 20.16], [6.117, 5.457, 14.791], [9.24, 7.692, 10.594], [8.731, 1.596, 15.098]]}, "run_times": ["melt and quench of 2 cells with the learned potential PET-MAD, 64 runs (168 atoms): 2,744 to 5,994 s each on 4 vCPUs (AMD EPYC, Intel Xeon).", "r²SCAN relaxation, 128 runs (168 atoms): 97 to 1,153 s each on 16 vCPUs (AMD EPYC, Intel Xeon).", "HSE06 single point, 4 runs (168 atoms): 422 to 689 s each on 16 vCPUs (AMD EPYC, Intel Xeon)."]}